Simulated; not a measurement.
{"series": "Wet etching of SiF₃–NH₂, with 3 further water molecules", "what_changes": "the etchant", "about": "These values are gathered from the members' own records, and the series may have further members that aren't given here. A pair of members is compared in the methods that have both. The methods disagree on it if two put it in opposite orders, each by more than any stated margin, and it's otherwise too close to tell if one is within that margin. Signs are counted likewise. A percentage is null where the mean size is within the margin. Agreement between methods doesn't show that they're right.", "quantities": [{"quantity": "the free-energy barrier at 25 °C, in kJ/mol, as the largest rise from the separate reactants, their complex or an intermediate", "methods_and_checks": ["Each cluster is a free molecule, whose name gives the bond that breaks after a dash, or as atoms 1 and 2 of its SMILES, and one step's rate isn't a film's etch rate. The functionals' values are def2-TZVPD single points by PySCF 2.15.1, in SMD water unless another continuum is named, on B3LYP-D4's structures, which a learned potential proposed, and with B3LYP-D4's vibrations. Any CCSD(T) is Psi4 1.11's DLPNO, with MP2's correction to the basis limit and ωB97M-V's solvation. The separate reactants are the cluster alone, and the etchant with its waters, each at 1 mol/L but for water, which is pure. Every method's barrier is along the path whose top is the lowest found by ωB97M-V, though it may start from a minimum beside that path, and every method's highest free energy is on that same path, which needn't be the lowest by the other methods. These calculations missed their check against measurements. ωB97M-V's barriers are 13 kJ/mol (17%) off on average for molecules in water, and order 49 of 53 clearly different pairs rightly, but its differences are about as far off as the measured ones are large. Against films' etch rates it's 27 kJ/mol (30%) off for Si, Ge and their compounds, and 44 (54%) too low for metals' oxides. It orders only 24 of 35 clear pairs of films rightly, and wrongly makes nitride faster than silica in dilute HF, and Ge slower than Si in H₂O₂.", {"for": ["OH⁻", "H₃O⁺ (hydrolysis)", "water, helped by H₃PO₄"], "about": "Water's own path also runs in such a bath, so a barrier above water's doesn't mean that this etchant slows the step."}, {"for": ["H₃O⁺ (hydrolysis)"], "about": "H₃O⁺ has to stay beside the bond, and one of its own few waters attacks, so its barrier is probably higher than in a bath. "}, {"for": ["HF with H₃O⁺"], "about": "The etchant's parts start together, and the cost of bringing them together from a dilute bath is left out."}], "members": [{"member": "water", "note": "Associative.", "ωB97M-V": 36.2, "PBE0-D3(BJ)": 39.6, "r²SCAN-D4": 35.5, "LC-ωPBE-D3(BJ)": 44.5, "CCSD(T)": 35.9, "ωB97M-V in C-PCM": 34.7}, {"member": "OH⁻", "note": "Associative.", "ωB97M-V": 39.6, "PBE0-D3(BJ)": 40.9, "r²SCAN-D4": 34.7, "CCSD(T)": 43.1, "ωB97M-V in C-PCM": 38.0}, {"member": "H₃O⁺ (hydrolysis)", "note": "Associative. Its record lists a doubt.", "ωB97M-V": 59.8, "PBE0-D3(BJ)": 55.8, "r²SCAN-D4": 57.5, "LC-ωPBE-D3(BJ)": 66.2}, {"member": "HF", "note": "Associative. Its record lists a doubt.", "ωB97M-V": 73.0, "PBE0-D3(BJ)": 71.6, "r²SCAN-D4": 67.9, "LC-ωPBE-D3(BJ)": 76.9, "CCSD(T)": 78.0, "ωB97M-V in C-PCM": 75.9}, {"member": "F⁻", "note": "Associative.", "ωB97M-V": 38.0, "PBE0-D3(BJ)": 43.7, "r²SCAN-D4": 38.2, "LC-ωPBE-D3(BJ)": 44.2, "CCSD(T)": 44.7, "ωB97M-V in C-PCM": 38.3}, {"member": "HF₂⁻", "note": "Associative. Its record lists a doubt.", "ωB97M-V": 47.3, "PBE0-D3(BJ)": 47.8, "r²SCAN-D4": 49.5, "LC-ωPBE-D3(BJ)": 54.0, "ωB97M-V in C-PCM": 39.8}, {"member": "HF with H₃O⁺", "note": "Associative. Its zero leaves out the coming together of HF and H₃O⁺ from a dilute bath, whose free energy is +21 kJ/mol by ωB97M-V at 1 mol/L, from three waters round each.", "ωB97M-V": 73.0, "PBE0-D3(BJ)": 75.6, "r²SCAN-D4": 71.6, "LC-ωPBE-D3(BJ)": 80.8, "CCSD(T)": 72.6, "ωB97M-V in C-PCM": 72.2}, {"member": "H₃PO₄", "note": "Associative. Its record lists a doubt.", "ωB97M-V": 67.2, "PBE0-D3(BJ)": 67.2, "r²SCAN-D4": 65.6, "LC-ωPBE-D3(BJ)": 70.9, "ωB97M-V in C-PCM": 67.4}, {"member": "water, helped by H₃PO₄", "note": "Associative.", "ωB97M-V": 66.3, "PBE0-D3(BJ)": 62.2, "r²SCAN-D4": 61.9, "LC-ωPBE-D3(BJ)": 75.2, "ωB97M-V in C-PCM": 64.3}]}, {"quantity": "the path's highest free energy above the separate reactants at 25 °C, in kJ/mol", "methods_and_checks": ["Each cluster is a free molecule, whose name gives the bond that breaks after a dash, or as atoms 1 and 2 of its SMILES, and one step's rate isn't a film's etch rate. The functionals' values are def2-TZVPD single points by PySCF 2.15.1, in SMD water unless another continuum is named, on B3LYP-D4's structures, which a learned potential proposed, and with B3LYP-D4's vibrations. Any CCSD(T) is Psi4 1.11's DLPNO, with MP2's correction to the basis limit and ωB97M-V's solvation. The separate reactants are the cluster alone, and the etchant with its waters, each at 1 mol/L but for water, which is pure. Every method's barrier is along the path whose top is the lowest found by ωB97M-V, though it may start from a minimum beside that path, and every method's highest free energy is on that same path, which needn't be the lowest by the other methods. These calculations missed their check against measurements. ωB97M-V's barriers are 13 kJ/mol (17%) off on average for molecules in water, and order 49 of 53 clearly different pairs rightly, but its differences are about as far off as the measured ones are large. Against films' etch rates it's 27 kJ/mol (30%) off for Si, Ge and their compounds, and 44 (54%) too low for metals' oxides. It orders only 24 of 35 clear pairs of films rightly, and wrongly makes nitride faster than silica in dilute HF, and Ge slower than Si in H₂O₂.", {"for": ["OH⁻", "H₃O⁺ (hydrolysis)", "water, helped by H₃PO₄"], "about": "Water's own path also runs in such a bath, so a barrier above water's doesn't mean that this etchant slows the step."}, {"for": ["H₃O⁺ (hydrolysis)"], "about": "H₃O⁺ has to stay beside the bond, and one of its own few waters attacks, so its barrier is probably higher than in a bath. "}, {"for": ["HF with H₃O⁺"], "about": "The etchant's parts start together, and the cost of bringing them together from a dilute bath is left out."}], "members": [{"member": "water", "ωB97M-V": 21.4, "PBE0-D3(BJ)": 22.1, "r²SCAN-D4": 19.0, "LC-ωPBE-D3(BJ)": 22.5, "CCSD(T)": 26.9, "ωB97M-V in C-PCM": 29.2}, {"member": "OH⁻", "ωB97M-V": 39.6, "PBE0-D3(BJ)": 40.9, "r²SCAN-D4": 34.7, "CCSD(T)": 43.1, "ωB97M-V in C-PCM": 35.8}, {"member": "H₃O⁺ (hydrolysis)", "ωB97M-V": 54.3, "PBE0-D3(BJ)": 55.8, "r²SCAN-D4": 49.5, "LC-ωPBE-D3(BJ)": 57.3}, {"member": "HF", "ωB97M-V": 32.8, "PBE0-D3(BJ)": 32.8, "r²SCAN-D4": 26.6, "LC-ωPBE-D3(BJ)": 35.3, "CCSD(T)": 39.8, "ωB97M-V in C-PCM": 35.9}, {"member": "F⁻", "ωB97M-V": 27.6, "PBE0-D3(BJ)": 29.8, "r²SCAN-D4": 23.9, "LC-ωPBE-D3(BJ)": 30.9, "CCSD(T)": 29.5, "ωB97M-V in C-PCM": 32.7}, {"member": "HF₂⁻", "ωB97M-V": 40.4, "PBE0-D3(BJ)": 38.2, "r²SCAN-D4": 32.5, "LC-ωPBE-D3(BJ)": 44.9, "ωB97M-V in C-PCM": 39.8}, {"member": "HF with H₃O⁺", "ωB97M-V": 36.7, "PBE0-D3(BJ)": 39.8, "r²SCAN-D4": 34.4, "LC-ωPBE-D3(BJ)": 43.7, "CCSD(T)": 40.7}, {"member": "H₃PO₄", "ωB97M-V": 31.2, "PBE0-D3(BJ)": 27.2, "r²SCAN-D4": 23.9, "LC-ωPBE-D3(BJ)": 31.4, "ωB97M-V in C-PCM": 32.8}, {"member": "water, helped by H₃PO₄", "ωB97M-V": 35.4, "PBE0-D3(BJ)": 29.7, "r²SCAN-D4": 28.1, "LC-ωPBE-D3(BJ)": 36.5, "ωB97M-V in C-PCM": 38.1}]}, {"quantity": "the free energy of the whole reaction with the neutral reagent, between separate molecules with no explicit water at 25 °C, in kJ/mol", "methods_and_checks": ["Each cluster is a free molecule, whose name gives the bond that breaks after a dash, or as atoms 1 and 2 of its SMILES, and one step's rate isn't a film's etch rate. The functionals' values are def2-TZVPD single points by PySCF 2.15.1, in SMD water unless another continuum is named, on B3LYP-D4's structures, which a learned potential proposed, and with B3LYP-D4's vibrations. Any CCSD(T) is Psi4 1.11's DLPNO, with MP2's correction to the basis limit and ωB97M-V's solvation. The separate reactants are the cluster alone, and the etchant with its waters, each at 1 mol/L but for water, which is pure.", "Against eight measured equilibria, ωB97M-V's net reactions are 28 kJ/mol (109%) too favourable for the four in which HF replaces a borate's OH, and 6 (47%) off on average for the rest.", {"for": ["HF"], "about": "Against the NBS tables (Wagman et al., J. Phys. Chem. Ref. Data 11, Suppl. 2, 1982), ωB97M-V in SMD hydrates a lone HF 14 kJ/mol (43%) too weakly, and a water 4 kJ/mol (16%) too strongly, which by itself makes the side with HF too high."}], "members": [{"member": "water", "ωB97M-V": -31.1, "PBE0-D3(BJ)": -29.2, "r²SCAN-D4": -34.6, "LC-ωPBE-D3(BJ)": -27.1, "CCSD(T)": -33.2, "ωB97M-V in C-PCM": -37.5}, {"member": "HF", "ωB97M-V": -42.9, "PBE0-D3(BJ)": -40.0, "r²SCAN-D4": -49.4, "LC-ωPBE-D3(BJ)": -36.7, "CCSD(T)": -47.5, "ωB97M-V in C-PCM": -46.8}, {"member": "H₃PO₄", "ωB97M-V": -6.7, "PBE0-D3(BJ)": -5.2, "r²SCAN-D4": -9.7, "LC-ωPBE-D3(BJ)": -4.1, "CCSD(T)": -10.6, "ωB97M-V in C-PCM": -12.3}], "agreement": {"margin": 4.0, "all methods": {"on_each_member's_sign": {"agree": 3, "disagree": 0}, "on_each_pair's_order": {"agree": 3, "disagree": 0}}, "PBE0-D3(BJ) against ωB97M-V": {"on_each_member's_sign": {"agree": 3, "disagree": 0}, "on_each_pair's_order": {"agree": 3, "disagree": 0}, "mean_difference": 2.1, "mean_absolute_difference_as_percent_of_the_mean_size": 7.8, "mean_absolute_difference_in_changes_between_members_as_percent_of_their_mean_size": 3.9}, "r²SCAN-D4 against ωB97M-V": {"on_each_member's_sign": {"agree": 3, "disagree": 0}, "on_each_pair's_order": {"agree": 3, "disagree": 0}, "mean_difference": -4.33, "mean_absolute_difference_as_percent_of_the_mean_size": 16.1, "mean_absolute_difference_in_changes_between_members_as_percent_of_their_mean_size": 9.7}, "LC-ωPBE-D3(BJ) against ωB97M-V": {"on_each_member's_sign": {"agree": 3, "disagree": 0}, "on_each_pair's_order": {"agree": 3, "disagree": 0}, "mean_difference": 4.27, "mean_absolute_difference_as_percent_of_the_mean_size": 15.9, "mean_absolute_difference_in_changes_between_members_as_percent_of_their_mean_size": 9.9}, "CCSD(T) against ωB97M-V": {"on_each_member's_sign": {"agree": 3, "disagree": 0}, "on_each_pair's_order": {"agree": 3, "disagree": 0}, "mean_difference": -3.53, "mean_absolute_difference_as_percent_of_the_mean_size": 13.1, "mean_absolute_difference_in_changes_between_members_as_percent_of_their_mean_size": 6.9}, "ωB97M-V in C-PCM against ωB97M-V": {"on_each_member's_sign": {"agree": 3, "disagree": 0}, "on_each_pair's_order": {"agree": 3, "disagree": 0}, "mean_difference": -5.3, "mean_absolute_difference_as_percent_of_the_mean_size": 19.7, "mean_absolute_difference_in_changes_between_members_as_percent_of_their_mean_size": 6.9}}}]}